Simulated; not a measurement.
{"property": "core-level binding energies and their shifts (XPS)", "surface": "bare TiN(100)", "species": "NH (imidogen), adsorbed whole. Its N is bonded to 1 Ti of the surface. Within the slab 1 Ti–N bond opened.", "structure_from": "r²SCAN+rVV10 in our DFT code relaxed it, after a search with a learned potential. It's the lowest structure found in which the adsorbate stays whole, and its reactions, which may lead lower, weren't searched for. In that functional it lies at -3.97 eV from the clean slab and the free adsorbate.", "series": ["Core levels after adsorption of NHx on bare TiN(100), changing the number of H", "Core levels after adsorption of NH on the metals, nitrides and oxides that meet in selective deposition, changing the surface"], "slab": "The slab was cut from the bulk crystal, with 4 atomic layers. The lowest 2 are held at the bulk's places. Here its cell has 52 Ti, 53 N and H in all, on 1.16 nm², which makes 0.86 of the added species per nm².", "definition": "A binding energy is the energy that takes one electron out of that atom's core shell, with the other electrons relaxed and the nuclei held, as in the main line of an X-ray photoelectron spectrum (XPS). It counts from the Fermi level. For a shift from a gas, the clean face's work function is added. A shift is this line less the other, so that a positive one is a higher binding energy. Its initial-state part is the change in the depth of the shell's Kohn–Sham level without a hole, and its final-state part is the rest, which is negative where the hole is better screened. Satellites, multiplets and vibrations are left out.", "method": "Plane-wave PAW DFT in VASP 6.6.1, in r²SCAN, RPBE and PBEsol, all on that one structure, with a cutoff of 450 eV, real-space projectors, Gaussian smearing of 0.15 eV, a Γ-centred 3×3 mesh, and the Coulomb kernel cut off across the vacuum. The PAW files are Ti_sv, N_GW and H. Each energy is the difference of two self-consistent total energies, with and without the hole (ΔSCF). The hole is spherical and has no spin, and the rest of the core is frozen. The runs have no spin. The electron goes to the Fermi level. Our own classical correction, for a charge and its mirror image with the calculated dipole, takes out the repulsion of the hole's periodic images. Charges are Bader's, from critic2, and count the hole's own. They're only a rough guide to a shift, since a hole makes its atom's basin swell, and the border between two atoms of one element moves easily. So a species' gain of Bader electrons overstates what the hole draws from the slab, most of all where its atom is bonded to the surface. A bond here is a distance within about 0.4 Å of the sum of two covalent radii.", "scale": "The calculation gives only differences, so each functional is made to match one measured line of each element, which no shift depends on: N 1s at 405.52 eV in NH3 gas (as given by Jana and Herbert, 2023); Ti 2p3/2 at 453.8 eV from the Fermi level in titanium (as given by the X-Ray Data Booklet).", "known_errors": "Our lab check was on faces of metals, clean and with atoms or small molecules. r²SCAN missed 19 measured shifts of the substrate's own top atoms by 0.07 eV on average, or 20% of their mean size (RPBE by 0.06 eV and PBEsol by 0.06 eV), and by 0.1 at most, and had the right sign in 15 of the 15 of 0.2 eV or more. It missed 34 binding energies by 0.20 eV on average, or 0.05% (RPBE by 0.26 eV and PBEsol by 0.27 eV), and by 0.7 at most. In a change of those from one species or surface to another it missed by 0.29 eV, or 23% of the changes' mean size. That met our own marks. It had no case like this one, with such a species on this sort of substrate, so these values' errors may be larger. The scale of Ti is set in a metallic crystal, and carries over to other materials less well. On such scales r²SCAN's binding energies of gases were off from measurements by -0.1 to +0.1 eV for Sn, -1.2 to -0.3 eV for Ti, -1.1 to -0.3 eV for Cr, +0.3 to +0.4 eV for Fe and +0.2 to +0.9 eV for Co (at most 0.3%), and no other element was tested. A distance between such a line and another element's has that error too, and shifts between like compounds should be surer. On the molecules by which we chose the PAW files, r²SCAN's shifts differed on average from those of all-electron PySCF, whose whole core relaxes, by 0.04 eV for N (1%; 8 molecules; 0.02 eV in the final-state part alone) and 0.09 eV for Ti (3%; 3 molecules; 0.10 eV in the final-state part alone). In tests on Al, Cu or Ru, a line moved by 0.02 eV on average and 0.07 at most with the holes twice as far apart, at the same coverage (6 holes, in PBEsol); by 0.01 eV on average and 0.02 at most with a finer k-mesh (6 holes, in PBEsol); by 0.04 eV on average and 0.14 at most with a cutoff of 600 eV and exact projectors (6 holes, in r²SCAN). At the top of a tall species the holes' distance moved one by 0.11 eV. No thicker slab of a metal was tested. No shift of a surface species from a free molecule was checked against measurements, and such a one also has the error of the face's vacuum level. The lines are for this coverage, and include the field of the species in the other cells. In three PBEsol tests outside metals, a quarter of the coverage moved a line by 0.14 to 0.37 eV, or 14 to 27% of the species' change to the vacuum level. A line also depends on its structure: bonds 0.02 Å shorter moved one molecule's Hf 4f by 0.22 eV.", "substrate": {"about": "Its own lines are of a hole in a supercell of 128 atoms of the bulk crystal, at the slab's calculated lattice. The scales' crystals have lattices of their own, so even a pure metal's line can differ a little from the one that sets its scale.", "binding_energy_eV": {"Ti 2p3/2": {"r²SCAN": 454.73, "RPBE": 454.75, "PBEsol": 454.76}, "N 1s": {"r²SCAN": 397.22, "RPBE": 397.22, "PBEsol": 397.43}}, "clean_face's_work_function_eV": {"r²SCAN": 2.71, "RPBE": 2.63, "PBEsol": 2.91}, "work_function_with_the_species_in_r²SCAN_eV": 3.14}, "lines": [{"line": "N 1s", "atom": "N1", "which_is": "N in NH, bonded to H, and to Ti of the surface", "atoms_like_it_with_itself": 1, "bond_lengths_ang": {"H": [1.01], "surface Ti": [1.71]}, "height_over_the_clean_face's_outermost_heavy_atom_ang": 2.2, "binding_energy_eV": {"r²SCAN": 395.89, "RPBE": 395.94, "PBEsol": 396.04}, "shifts": [{"from": "the substrate's own line", "eV": {"r²SCAN": -1.33, "RPBE": -1.28, "PBEsol": -1.39}, "initial-state_part_in_r²SCAN_eV": -1.75, "final-state_part_in_r²SCAN_eV": 0.42}, {"from": "free NH3's N bonded to 3 H", "eV": {"r²SCAN": -6.92, "RPBE": -6.95, "PBEsol": -6.57}, "initial-state_part_in_r²SCAN_eV": -2.02, "final-state_part_in_r²SCAN_eV": -4.9}], "in_r²SCAN": {"bader_charge_without_and_with_the_hole_e": [-1.3, -1.22], "species'_gain_of_bader_electrons_with_the_hole": 0.69, "correction_for_the_hole's_images_already_included_eV": -0.03}}, {"line": "Ti 2p3/2", "atom": "Ti2", "which_is": "surface Ti bonded to 5 N, and to N of the species", "atoms_like_it_with_itself": 1, "bond_lengths_ang": {"N": [2.19, 2.19, 2.19, 2.19, 2.61], "species N": [1.71]}, "height_over_the_clean_face's_outermost_heavy_atom_ang": 0.4, "binding_energy_eV": {"r²SCAN": 455.1, "RPBE": 455.03, "PBEsol": 454.98}, "shifts": [{"from": "the substrate's own line", "eV": {"r²SCAN": 0.37, "RPBE": 0.28, "PBEsol": 0.22}, "initial-state_part_in_r²SCAN_eV": -0.45, "final-state_part_in_r²SCAN_eV": 0.82}], "in_r²SCAN": {"bader_charge_without_and_with_the_hole_e": [1.94, 1.64], "correction_for_the_hole's_images_already_included_eV": 0.0}}], "agreement_of_the_functionals": {"shifts_whose_sign_they_agree_on": 3, "shifts_whose_sign_they_disagree_on": 0, "their_mean_span": "0.22 eV, or 7% of the shifts' mean size"}, "clean_face's_top_atoms'_binding_energies_in_r²SCAN_eV": ["N bonded to 5 Ti, 0.0 Å deep: 396.83", "Ti bonded to 5 N, 0.2 Å deep: 454.80", "N bonded to 6 Ti, 2.2 Å deep: 397.44", "Ti bonded to 6 N, 2.2 Å deep: 454.55"], "structure": {"about": "In Å, with z along the outward normal. The atoms with lines are numbered, and the rest of the species and the slab's nearest atoms follow.", "cell_ang": [[10.77, 0.0, 0.0], [0.0, 10.77, 0.0], [0.0, 0.0, 20.0]], "atoms": ["N1 0.00 0.00 0.00", "Ti2 0.00 0.00 -1.71", "H 0.00 0.00 1.01", "N 0.42 -2.09 -2.21", "N 2.09 0.42 -2.21", "N -0.42 2.09 -2.21", "N -2.09 -0.42 -2.21", "N 0.00 0.00 -4.32", "Ti -1.65 -2.48 -2.32", "Ti -2.48 1.65 -2.32", "Ti 2.48 -1.65 -2.32", "Ti 1.65 2.48 -2.32", "Ti -2.03 -0.41 -4.32", "Ti 0.41 -2.02 -4.33", "Ti 2.03 0.41 -4.33", "Ti -0.41 2.03 -4.33"]}, "run_times": ["the ground state of a slab in VASP, in PBEsol and then RPBE and then r²SCAN (106 atoms): 2,434 s on 16 vCPUs (AMD EPYC).", "a core hole of a slab in VASP, in PBEsol and then RPBE and then r²SCAN, 2 runs (106 atoms): 2,160 to 3,612 s each on 16 vCPUs (AMD EPYC, Intel Xeon)."]}